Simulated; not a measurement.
{"formula": "InN", "space_group": "P6_3mc", "property": "the electronic and static permittivities, Born charges and optical vibrations at Γ", "method": {"name": "the dielectric response, starting from the crystal as relaxed in r²SCAN0", "program": "our DFT code", "as_run": ["Our DFT code calculated the response to a field and the vibrations at Γ by perturbation theory in r²SCAN0, for the relaxed crystal."], "in_general": "Perturbation theory gives the electronic permittivity and, except in most magnets, the Born charges. Where it can't take the ground state's functional, another stands in. Harmonic vibrations give the ions' part. Against measurements, r²SCAN's electronic permittivity was typically 5% off (HSE06's 2%), at worst 31% high or 66% low, and the top frequency 3%. Across 120 crystals, r²SCAN's static permittivity was typically 4% off below 20, and 21% above. Our DFT code gives the electrons' response and force constants. A repeat uses VASP. Our own scripts take slopes where runs give only forces or Berry phases, impose symmetry and sum rules, find the modes, and apply Gonze and Lee's formulas."}, "notes": ["Our DFT code calculated the response to a field and the vibrations at Γ by perturbation theory in r²SCAN0, for the relaxed crystal."], "caution": "Some of these results are doubtful; see the notes after them.", "values": {"electronic_permittivity": null, "static_permittivity": null, "refractive_index": null, "birefringence": null, "lowest_optical_vibration_at_Γ_in_cm⁻¹": null, "highest_vibration_at_Γ_without_the_longitudinal_shift_in_cm⁻¹": null, "highest_vibration_at_Γ_with_the_longitudinal_shift_in_cm⁻¹": null}, "structure": {"cell": {"a": 3.522, "c": 5.671}, "sites": [["In", "2b", "1/3", "2/3", 0], ["N", "2b", "1/3", "2/3", 0.3799]], "relaxed_in": "r²SCAN0", "starting_structure": "a measured one from the Crystallography Open Database"}, "notes_on_the_results": {"notes": ["This tool's values are printed only as calculated, and are too unsure to count as results. The response to a field didn't converge with the k-points of our usual mesh, nor with those of a finer one.", "Electronic permittivity ε∞, with the ions held: 6.26 in the plane of a and b and 6.44 along c, with a mean of 6.32. Well below the gap and above the vibrations, the mean gives a refractive index of 2.514, and the birefringence is 0.035, with the higher index for a field along c.", "Born charges in e, as means over directions: In +2.92, N −2.92. For a shift and a field along c they are +3.01 and −3.01.", "Static permittivity, with the ions free and the cell held: 10.7 in the plane of a and b and 12.0 along c, with a mean of 11.1. Of the 4.83 that the ions add to the mean, 2.97 comes from the vibration at 490 cm⁻¹ (kinetic energy 89% N and 11% In) and 1.85 from that at 459 cm⁻¹ (89% N and 11% In). The polar vibrations' mean frequency, weighted by what each adds and taken over inverse squares, is 477 cm⁻¹.", "Optical vibrations at Γ, without the longitudinal shift, in cm⁻¹: 93 (×2), 235, 459*, 490* (×2), 507 (×2), 609. Those marked * are infrared-active. The lowest one's kinetic energy is 92% In, and the highest one's 100% N. With the field that a long polar wave brings, the highest frequency in any direction is 641 cm⁻¹, and that vibration's kinetic energy is 89% N and 11% In."], "on_the_method": {"caveats": ["This tool's values are printed only as calculated, and are too unsure to count as results."]}}, "run_times": {"this_calculation": ["Our DFT code, r²SCAN0 DFPT Γ-point phonons with their ground state (4 atoms, 847 k-points): 2.2 min on 32 vCPUs (AMD EPYC).", "Our DFT code, r²SCAN0 single point (4 atoms, 144 k-points): 7 s on 16 vCPUs (Intel Xeon).", "Our DFT code, r²SCAN0 DFPT permittivity and Born charges with their ground state (4 atoms, 144 k-points): 38 s on 16 vCPUs (Intel Xeon).", "Our DFT code, r²SCAN0 DFPT permittivity and Born charges with their ground state (4 atoms, 600 k-points): 2.8 min on 32 vCPUs (AMD EPYC).", "Together these used 2.9 vCPU-hours."]}}